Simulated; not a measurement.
{"material": "amorphous SiO₂/largely crystalline HfO₂ with an oxide layer of La, at 3.6×10¹⁴ cations/cm²", "family": "thinner and thicker dipole layers between amorphous silica and largely crystalline hafnia", "design": {"dopant": "La", "codopant": null, "share": 50, "cations": 4}, "added_cations_1e14_per_cm2": {"La": 3.63}, "method": "Learned potentials made this structure. NEP89 quenched the two films, and PET-MAD relaxed them, and then, with every mass set to 25 u, melted the middle of the stack at 5000 K, held it at 3200 K for 4.5 ps, cooled it to 1400 K in 9 ps and then to 100 K, and relaxed it. r²SCAN at 500 eV (PAW, Γ point, dipole correction) then relaxed it for up to 12 steps, towards 0.12 eV/Å. Atoms tagged 0 stayed where the potentials put them, and those tagged 2 moved as one body. The undoped stacks' and crystalline oxides' values were calculated beforehand in the DFT code, with the same PAW files. A threshold shift is the vacuum step of a blank, which is the same stack with a layer of HfO₂, less this stack's. The blank's layer has as many cations as this one. What HSE06 adds to the blank is taken from a blank with eight. No cell was tested for whether bonds still join the silica to the hafnia.", "check_against_measurements": "At this dose the method failed its check. With La, Al and Y, mean shifts from the blank were 0.165 V off, where predicting no shift gives 0.166, though the three came out in the measured order. From the stack with no layer, which wasn't the check's zero, they were 0.05 V off. The measured values were interpolated or scaled from other doses, and the other elements and quantities are unchecked at this one. Measured with La alone, in other stacks: −55 mV for each 10¹⁴/cm² (Suarez-Segovia et al., IEEE Electron Device Letters), and −0.35 V from a cap of unknown dose (Sato et al., VLSI Symposium 2008).", "limits": "There is no silicon channel, gate metal or fixed charge, and the layer was put at the interface by hand. The potentials have no explicit long-range electrostatics. PET-MAD's energies favour large dipoles more than r²SCAN's do, so it probably exaggerates differences between layers. The slab's free faces can set its gap. The melt's height is fixed by an assumed volume for each oxide, which the added thickness mostly repeats.", "note": "This is one small glass. Its step scatters from glass to glass by 0.6 to 1.2 V, depending on the layer, so only the mean of many is a prediction. A state's shares are as the DFT code divides it among the atoms, and another division would give other shares.", "zero_of_the_shifts": "The blank only adds HfO₂ to HfO₂, which should shift nothing, yet its vacuum step lies 0.21 ± 0.05 V from that of the stack with no layer, for an unknown cause. So the zero of these shifts is unsure by about that much, and those from the blank were mostly more negative than the measured ones.", "threshold_shift_of_all_cells_V": {"mean": -0.358, "standard_error": 0.069, "cells": 128, "mean_from_the_stack_with_no_layer": -0.145}, "r2SCAN": {"vacuum_step_hafnia_less_silica_eV": -0.973, "slab_gap_eV": 4.527, "highest_filled_state_shares": {"O": 0.95, "Si": 0.0, "Hf": 0.04, "La": 0.0}, "lowest_empty_state_shares": {"O": 0.34, "Si": 0.0, "Hf": 0.49, "La": 0.17}, "threshold_shift_V": -0.449, "largest_force_left_eV_per_angstrom": 0.609, "dopants": {"La": {"effective_coordination_number": 4.64, "oxygen_bond_angstrom": 2.369, "share_of_its_oxygens_on_Si": 0.62, "share_of_its_oxygens_on_Hf": 0.62}}, "Si_O_Si_bridges": 41, "oxygens_on_one_Si": 14, "O_O_bonds": 0}, "HSE06_on_that_structure": {"vacuum_step_hafnia_less_silica_eV": -1.065, "slab_gap_eV": 5.619}, "structure_from_the_learned_potentials": {"cell_angstrom": [10.5, 10.5, 28.0], "elements": "O Si Si Si O O O Si O O O O O O O Si O O Si Si O O Si O O Si O O Si O Si O Si O Si O O O Si O O O O O Si Si O O O Si O O O O Si O O Si O O O O O Si O Si O Si Si Si O O O O Hf O O O Hf Hf O Hf O Hf Hf O O Hf O O O O Hf O O O O Hf Hf O O O Hf O O Hf O O O O Hf O Hf Hf O O Hf Hf Hf O O O O O O O O O Hf O O Hf Hf Hf Hf O O O O Hf O O O O O O O La La O O O La La", "tags": "0001010110010101001110110111000101111000000100001001010101111010110001011212121111122222121211121222222211212221121212112122121111212212112221111111111111", "positions_angstrom": [[7.743, 0.365, 5.557], [9.655, 6.299, 8.176], [7.18, 1.645, 6.432], [8.981, 6.306, 11.127], [1.966, 5.513, 5.759], [2.66, 3.818, 9.671], [10.245, 7.582, 7.391], [3.049, 9.692, 10.163], [2.399, 0.608, 10.72], [6.762, 8.245, 5.362], [7.498, 1.3, 8.01], [0.068, 10.472, 11.124], [8.402, 5.485, 7.525], [6.056, 8.886, 12.316], [0.429, 5.288, 8.097], [10.372, 0.126, 12.748], [3.124, 0.401, 6.783], [3.268, 7.054, 7.521], [10.061, 7.683, 13.683], [7.362, 0.864, 13.388], [7.468, 6.017, 11.581], [9.973, 4.476, 5.806], [3.544, 6.795, 11.039], [4.382, 6.571, 12.397], [5.882, 6.712, 7.35], [8.415, 2.906, 15.122], [9.725, 7.347, 12.116], [7.163, 9.993, 10.108], [1.796, 0.036, 7.653], [5.55, 1.588, 6.233], [4.544, 6.226, 8.108], [2.934, 8.312, 10.948], [3.195, 3.532, 8.2], [9.17, 6.857, 9.594], [0.823, 2.854, 13.96], [0.911, 1.263, 13.468], [1.85, 3.44, 15.091], [1.057, 1.199, 8.548], [6.973, 10.341, 8.559], [4.412, 6.795, 5.223], [4.245, 4.676, 7.726], [9.366, 8.758, 5.371], [4.045, 2.17, 8.308], [4.564, 3.878, 13.418], [7.913, 9.271, 5.952], [8.308, 4.665, 6.128], [7.144, 5.593, 5.324], [2.264, 9.379, 8.699], [6.862, 10.188, 14.398], [2.872, 6.86, 5.944], [5.365, 10.351, 8.201], [4.475, 6.48, 9.718], [7.734, 9.245, 7.6], [4.577, 10.187, 10.526], [6.051, 6.814, 5.738], [0.338, 2.466, 10.644], [7.751, 3.126, 6.102], [6.004, 10.06, 11.233], [0.031, 9.28, 13.585], [9.796, 3.176, 14.313], [8.718, 7.421, 14.543], [1.903, 3.441, 7.188], [9.802, 4.927, 11.1], [0.908, 4.65, 6.665], [2.22, 5.912, 11.334], [5.533, 9.255, 13.878], [0.64, 10.018, 6.682], [0.274, 8.526, 6.191], [4.538, 0.976, 7.351], [0.886, 1.069, 10.195], [1.712, 7.989, 5.553], [8.857, 0.665, 12.892], [6.215, 2.382, 17.29], [2.142, 5.778, 20.956], [10.03, 2.247, 18.623], [10.116, 2.283, 20.749], [8.608, 1.9, 16.393], [2.143, 9.279, 20.958], [4.669, 2.304, 18.606], [4.619, 5.855, 18.604], [0.835, 3.946, 19.064], [9.974, 5.603, 18.648], [0.805, 9.327, 17.089], [3.609, 9.277, 22.356], [6.273, 0.534, 21.254], [7.388, 2.285, 20.957], [4.861, 5.783, 20.772], [6.273, 7.532, 21.254], [8.786, 0.692, 18.868], [4.904, 0.531, 22.729], [5.965, 4.133, 19.16], [7.719, 4.034, 22.773], [9.999, 9.42, 18.593], [3.358, 2.133, 17.003], [0.722, 5.649, 17.128], [7.386, 9.284, 20.959], [6.286, 0.953, 12.116], [3.609, 2.277, 22.356], [8.866, 2.282, 22.337], [10.158, 7.533, 22.704], [7.718, 0.535, 22.772], [10.114, 5.782, 20.749], [3.608, 5.777, 22.354], [4.86, 9.283, 20.773], [1.555, 3.66, 12.725], [2.195, 0.475, 17.47], [2.461, 7.527, 22.772], [8.498, 9.29, 17.341], [2.461, 4.028, 22.772], [4.904, 7.529, 22.729], [1.029, 0.528, 21.237], [5.921, 9.624, 17.042], [1.106, 4.284, 10.834], [1.029, 4.027, 21.234], [3.539, 0.506, 18.934], [2.46, 0.527, 22.777], [7.167, 4.31, 17.475], [8.866, 5.781, 22.336], [2.048, 3.931, 17.168], [3.502, 4.096, 18.591], [10.159, 4.029, 22.705], [0.456, 7.524, 18.964], [10.156, 0.532, 22.704], [4.904, 4.031, 22.73], [5.863, 7.558, 19.069], [4.862, 2.284, 20.773], [6.048, 0.541, 19.133], [8.304, 6.127, 17.797], [4.695, 9.241, 18.588], [3.272, 7.404, 18.797], [2.144, 2.276, 20.958], [1.968, 7.491, 17.303], [1.028, 7.528, 21.234], [8.865, 9.282, 22.337], [7.288, 0.545, 17.475], [7.388, 5.783, 20.957], [3.066, 5.882, 16.52], [8.806, 3.815, 18.597], [7.719, 7.532, 22.771], [6.273, 4.033, 21.255], [10.114, 9.282, 20.749], [7.764, 4.328, 15.517], [0.846, 0.491, 19.094], [5.782, 5.675, 16.992], [7.288, 2.309, 14.086], [0.842, 2.158, 17.138], [4.318, 10.315, 13.812], [2.708, 5.618, 13.947], [6.291, 5.695, 13.356], [0.885, 6.907, 14.234], [3.245, 9.211, 17.061], [5.529, 7.83, 14.615], [7.238, 7.661, 16.324], [3.859, 1.919, 12.964]]}, "structure_after_r2SCAN": {"cell_angstrom": [10.5, 10.5, 28.0], "elements": "O Si Si Si O O O Si O O O O O O O Si O O Si Si O O Si O O Si O O Si O Si O Si O Si O O O Si O O O O O Si Si O O O Si O O O O Si O O Si O O O O O Si O Si O Si Si Si O O O O Hf O O O Hf Hf O Hf O Hf Hf O O Hf O O O O Hf O O O O Hf Hf O O O Hf O O Hf O O O O Hf O Hf Hf O O Hf Hf Hf O O O O O O O O O Hf O O Hf Hf Hf Hf O O O O Hf O O O O O O O La La O O O La La", "tags": "0001010110010101001110110111000101111000000100001001010101111010110001011212121111122222121211121222222211212221121212112122121111212212112221111111111111", "positions_angstrom": [[7.743, 0.365, 5.557], [9.655, 6.299, 8.176], [7.18, 1.645, 6.432], [8.996, 6.283, 11.112], [1.966, 5.513, 5.759], [2.622, 3.804, 9.649], [10.245, 7.582, 7.391], [2.929, 9.681, 10.191], [2.225, 0.526, 10.796], [6.762, 8.245, 5.362], [7.498, 1.3, 8.01], [-0.183, 10.476, 10.981], [8.402, 5.485, 7.525], [5.86, 8.946, 12.258], [0.429, 5.288, 8.097], [10.089, 0.128, 12.592], [3.124, 0.401, 6.783], [3.268, 7.054, 7.521], [9.913, 7.705, 13.771], [7.088, 0.88, 13.269], [7.452, 6.24, 11.522], [9.973, 4.476, 5.806], [3.401, 6.784, 10.958], [4.208, 6.495, 12.313], [5.882, 6.712, 7.35], [8.094, 3.001, 14.924], [9.918, 6.986, 12.284], [7.084, 10.018, 10.121], [1.796, 0.036, 7.653], [5.55, 1.588, 6.233], [4.544, 6.226, 8.108], [2.827, 8.307, 10.982], [3.195, 3.532, 8.2], [9.26, 6.932, 9.605], [0.472, 2.915, 13.693], [0.568, 1.319, 13.288], [1.566, 3.36, 14.822], [1.057, 1.199, 8.548], [6.973, 10.341, 8.559], [4.412, 6.795, 5.223], [4.245, 4.676, 7.726], [9.366, 8.758, 5.371], [4.045, 2.17, 8.308], [4.291, 4.057, 13.674], [7.913, 9.271, 5.952], [8.308, 4.665, 6.128], [7.144, 5.593, 5.324], [2.264, 9.379, 8.699], [6.567, 10.266, 14.355], [2.872, 6.86, 5.944], [5.365, 10.351, 8.201], [4.428, 6.51, 9.702], [7.734, 9.245, 7.6], [4.454, 10.151, 10.38], [6.051, 6.814, 5.738], [0.254, 2.456, 10.577], [7.751, 3.126, 6.102], [5.829, 10.104, 11.152], [-0.231, 9.291, 13.432], [9.469, 3.278, 14.108], [8.502, 7.431, 14.485], [1.903, 3.441, 7.188], [9.561, 4.796, 10.846], [0.908, 4.65, 6.665], [2.051, 5.927, 11.152], [5.281, 9.262, 13.793], [0.64, 10.018, 6.682], [0.274, 8.526, 6.191], [4.538, 0.976, 7.351], [0.788, 1.046, 10.172], [1.712, 7.989, 5.553], [8.567, 0.632, 12.766], [5.681, 2.298, 16.851], [1.548, 5.685, 20.571], [9.447, 2.169, 18.195], [9.521, 2.19, 20.364], [8.234, 2.05, 16.243], [1.549, 9.186, 20.574], [4.147, 2.183, 18.216], [3.994, 5.77, 18.162], [0.281, 3.841, 18.7], [9.456, 5.507, 18.297], [0.218, 9.312, 16.712], [3.015, 9.184, 21.971], [5.679, 0.442, 20.869], [6.794, 2.193, 20.572], [4.267, 5.691, 20.387], [5.679, 7.439, 20.87], [8.207, 0.628, 18.525], [4.31, 0.438, 22.344], [5.397, 4.003, 18.779], [7.125, 3.942, 22.388], [9.453, 9.379, 18.236], [2.921, 1.973, 16.546], [0.172, 5.482, 16.741], [6.792, 9.191, 20.574], [6.014, 0.989, 12.032], [3.015, 2.184, 21.971], [8.272, 2.19, 21.952], [9.564, 7.44, 22.319], [7.123, 0.442, 22.387], [9.52, 5.689, 20.364], [3.014, 5.685, 21.969], [4.266, 9.19, 20.388], [1.222, 3.82, 12.559], [1.651, 0.391, 17.087], [1.867, 7.434, 22.387], [7.984, 9.303, 16.958], [1.867, 3.935, 22.387], [4.31, 7.436, 22.344], [0.435, 0.435, 20.852], [5.364, 9.522, 16.732], [0.943, 4.311, 10.613], [0.435, 3.935, 20.849], [2.969, 0.409, 18.56], [1.866, 0.434, 22.392], [6.639, 4.201, 17.183], [8.272, 5.689, 21.952], [1.525, 3.864, 16.88], [2.958, 3.931, 18.279], [9.565, 3.936, 22.32], [-0.118, 7.45, 18.524], [9.562, 0.439, 22.32], [4.31, 3.938, 22.345], [5.291, 7.449, 18.669], [4.268, 2.192, 20.388], [5.493, 0.5, 18.746], [7.745, 6.021, 17.582], [4.055, 9.101, 18.2], [2.716, 7.359, 18.316], [1.549, 2.183, 20.573], [1.296, 7.453, 16.76], [0.434, 7.436, 20.849], [8.27, 9.189, 21.952], [6.726, 0.474, 17.121], [6.794, 5.69, 20.572], [2.615, 5.714, 16.314], [8.253, 3.756, 18.346], [7.125, 7.439, 22.386], [5.679, 3.94, 20.87], [9.52, 9.189, 20.364], [7.4, 4.417, 15.251], [0.271, 0.433, 18.715], [5.279, 5.566, 16.635], [6.998, 2.34, 13.913], [0.37, 2.084, 16.77], [4.034, 10.26, 13.796], [2.527, 5.608, 13.81], [6.214, 5.793, 13.237], [0.756, 7.242, 14.658], [2.662, 9.15, 16.618], [5.262, 7.794, 14.434], [6.767, 7.571, 16.216], [3.575, 2.031, 13.621]]}, "run_times": ["melt and quench of 2 cells with the learned potential PET-MAD, 64 runs (154 atoms): 1,943 to 4,357 s each on 4 vCPUs (AMD EPYC, Intel Xeon).", "r²SCAN relaxation, 128 runs (154 atoms): 103 to 865 s each on 16 vCPUs (AMD EPYC, Intel Xeon).", "HSE06 single point, 4 runs (154 atoms): 361 to 417 s each on 16 vCPUs (AMD EPYC)."]}